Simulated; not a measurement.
{"property": "energy of a planar fault", "host": "Ni3Ga", "host_structure": "L1₂", "fault": "complex stacking fault on (1 1 1), with a shift of 1/6[1 1 -2]", "series": ["The complex stacking fault on (1 1 1), with a shift of 1/6[1 1 -2] in L1₂ crystals", "Planar faults in L1₂ Ni3Ga"], "definition": "The energy is the excess over the perfect crystal, for each unit of the fault's area. As it relaxed, its two sides moved 0.2 Å sideways from the ideal structure's.", "method": "r²SCAN, with plane waves and PAW, in a periodic cell of 48 atoms with no vacuum, and one fault in its 25 Å. The learned potential PET-MAD relaxed 4 shaken starts, and 4 in cells doubled in the plane. r²SCAN relaxed the ideal structure, the potential's lowest and a shake of the best, with the atoms and the cell's third vector free. No atom was added or removed. The plane waves faded out smoothly about a cutoff of 480 eV, with Gaussian smearing of 0.2 eV, and energies are taken to zero width. It was relaxed on 8×8×2 k-points, and its energy is on 16×16×4. r²SCAN gives the perfect crystal a moment of up to 0.33 μB an atom, though it isn't a magnet, so every run was without spin. PBEsol, RPBE and LDA repeated it as single points on r²SCAN's structures, at 360, 360 and 360 eV. The structures were scaled by 0.998 for PBEsol, 1.023 for RPBE and 0.987 for LDA, which brings the pure host to that functional's own volume. There is no spin–orbit coupling, and no vibration or temperature. Neighbours are listed out to 3.05 Å, or to 1.22 times the nearest one's distance if that is more.", "known_errors": "This method missed its check against measurements. On 15 faults in eight ordered metals the median error was 41% (57 mJ/m²), 13 were too high, seven of them twofold or more, and only 52 of 75 pairs were in the right order. Cells half as long again moved 14 faults' energies by 1.2 mJ/m² (0.5%) on average, and at most by 9 (2.5%). A search with about three times the starts changed none of 19 boundaries drawn at random. A metal's expansion is an estimate, corrected by the finer mesh's stress and a guessed stiffness, and can differ by 0.05 Å from its relaxed structure's.", "fault_energy_mJ_per_m2": {"r2SCAN": 166, "PBEsol": 135, "RPBE": 126, "LDA": 133}, "agreement": "The methods agree on the sign. They span 40, or 29% of their mean size.", "at_the_fault_r2SCAN": {"energy_for_each_cell_of_the_plane_meV": 224.8, "area_of_that_cell_ang2": 21.65, "on_the_coarser_mesh_mJ_per_m2": 165, "expansion_along_the_normal_ang": 0.01, "nearest_inequivalent_atoms": [{"element": "Ni", "height_ang": -3.03, "neighbours_ang": "1 Ga at 2.457, 1 Ni at 2.478, 1 Ga at 2.488, 1 Ni at 2.488, 1 Ga at 2.493, 2 Ni at 2.494, 1 Ni at 2.507, 1 Ga at 2.512, 1 Ni at 2.515, 2 Ni at 2.521", "bader_charge_e": -0.15}, {"element": "Ni", "height_ang": -3.02, "neighbours_ang": "1 Ga at 2.449, 4 Ni at 2.494, 2 Ga at 2.500, 2 Ni at 2.507, 1 Ga at 2.508, 2 Ni at 2.529", "bader_charge_e": -0.15}, {"element": "Ga", "height_ang": -3.01, "neighbours_ang": "1 Ni at 2.478, 2 Ni at 2.488, 3 Ni at 2.499, 2 Ni at 2.505, 2 Ni at 2.512, 2 Ni at 2.534", "bader_charge_e": 0.46}, {"element": "Ga", "height_ang": -1.05, "neighbours_ang": "1 Ni at 2.449, 2 Ni at 2.457, 2 Ni at 2.475, 2 Ni at 2.486, 2 Ni at 2.501, 2 Ni at 2.530, 1 Ga at 2.760", "bader_charge_e": 0.42}, {"element": "Ni", "height_ang": -0.98, "neighbours_ang": "2 Ni at 2.458, 1 Ga at 2.478, 2 Ni at 2.494, 2 Ga at 2.501, 2 Ni at 2.507, 2 Ni at 2.515, 1 Ni at 2.588", "bader_charge_e": -0.13}, {"element": "Ni", "height_ang": -0.94, "neighbours_ang": "1 Ni at 2.458, 1 Ni at 2.472, 1 Ga at 2.475, 1 Ga at 2.486, 1 Ni at 2.494, 1 Ni at 2.507, 1 Ni at 2.521, 2 Ni at 2.529, 2 Ga at 2.532, 1 Ni at 2.547", "bader_charge_e": -0.14}, {"element": "Ni", "height_ang": 1.05, "neighbours_ang": "1 Ni at 2.458, 1 Ni at 2.472, 1 Ga at 2.475, 1 Ga at 2.486, 1 Ni at 2.494, 1 Ni at 2.507, 1 Ni at 2.521, 2 Ni at 2.529, 2 Ga at 2.532, 1 Ni at 2.547", "bader_charge_e": -0.14}, {"element": "Ni", "height_ang": 1.08, "neighbours_ang": "2 Ni at 2.458, 1 Ga at 2.478, 2 Ni at 2.494, 2 Ga at 2.501, 2 Ni at 2.507, 2 Ni at 2.515, 1 Ni at 2.588", "bader_charge_e": -0.13}, {"element": "Ga", "height_ang": 1.15, "neighbours_ang": "1 Ni at 2.449, 2 Ni at 2.457, 2 Ni at 2.475, 2 Ni at 2.486, 2 Ni at 2.501, 2 Ni at 2.530, 1 Ga at 2.760", "bader_charge_e": 0.42}, {"element": "Ni", "height_ang": 3.12, "neighbours_ang": "1 Ga at 2.449, 4 Ni at 2.494, 2 Ga at 2.500, 2 Ni at 2.507, 1 Ga at 2.508, 2 Ni at 2.529", "bader_charge_e": -0.15}]}, "starts_on_the_coarser_mesh_r2SCAN": [{"start": "the ideal structure", "atoms": 48, "energy_mJ_per_m2": 164, "sideways_move_from_the_ideal_ang": 0.21, "ended": "as the one given"}, {"start": "the potential's lowest", "atoms": 48, "energy_mJ_per_m2": 165, "sideways_move_from_the_ideal_ang": 0.22}, {"start": "a shake of the best", "atoms": 48, "energy_mJ_per_m2": 164, "sideways_move_from_the_ideal_ang": 0.21}], "perfect_crystal_r2SCAN": {"space_group": "Pm-3m (221)", "unstrained_cell_to_which_the_indices_refer": {"a_ang": 3.535, "b_ang": 3.535, "c_ang": 3.535, "alpha": 90.0, "beta": 90.0, "gamma": 90.0}, "bulk_modulus_at_fixed_shape_and_sites_GPa": 206, "atoms": [{"element": "Ni", "neighbours_ang": "4 Ga at 2.500, 8 Ni at 2.500", "bader_charge_e": -0.15}, {"element": "Ga", "neighbours_ang": "12 Ni at 2.500", "bader_charge_e": 0.46}]}, "structure_r2SCAN": {"space_group": "C2/m (12)", "cell_ang": [[5.0, 0.0, 0.0], [2.5, 4.33, 0.0], [-1.068, -0.616, 24.507]], "atoms_ang": ["Ni 3.659 3.556 1.013", "Ni 4.909 1.391 1.013", "Ni 6.159 3.556 1.014", "Ga 2.409 1.391 1.014", "Ni 3.659 0.670 3.056", "Ni 2.409 2.834 3.056", "Ni 1.160 0.670 3.055", "Ga 4.909 2.834 3.054", "Ni 1.158 2.114 5.095", "Ni 2.410 -0.054 5.095", "Ni 3.660 2.113 5.098", "Ga -0.089 -0.051 5.093", "Ni 3.661 3.557 7.141", "Ni 4.911 1.392 7.141", "Ni 6.163 3.558 7.135", "Ga 2.408 1.390 7.126", "Ni 3.653 0.678 9.165", "Ni 2.414 2.825 9.165", "Ni 1.160 0.670 9.178", "Ga 4.926 2.844 9.182", "Ni 1.192 2.115 11.253", "Ni 2.428 -0.025 11.253", "Ni 3.698 2.135 11.215", "Ga -0.099 -0.057 11.149", "Ni 2.558 2.936 13.240", "Ni 3.822 0.747 13.240", "Ni 5.051 2.916 13.278", "Ga 1.349 0.779 13.344", "Ni 2.596 0.043 15.328", "Ni 1.336 2.227 15.328", "Ni 0.090 0.052 15.315", "Ga 3.823 2.207 15.311", "Ni 5.088 1.494 17.352", "Ni 3.838 3.660 17.352", "Ni 2.586 1.493 17.358", "Ga 6.341 3.661 17.367", "Ni 2.591 2.938 19.398", "Ni 3.840 0.775 19.398", "Ni 5.089 2.938 19.395", "Ga 1.339 0.773 19.400", "Ni 2.590 0.052 21.437", "Ni 1.340 2.217 21.437", "Ni 0.090 0.052 21.438", "Ga 3.841 2.217 21.439", "Ni 5.091 1.496 23.480", "Ni 3.841 3.661 23.480", "Ni 2.590 1.496 23.479", "Ga 6.340 3.661 23.479"]}, "run_times": ["r²SCAN relaxation of the perfect crystal, in the DFT code (4 atoms): 32 s on 8 vCPUs (AMD EPYC).", "a search of a boundary's structures on the learned potential PET-MAD (48 atoms): 54 s on 16 vCPUs (Intel Xeon).", "r²SCAN relaxation of a fault, with single points of it and of the perfect crystal, in the DFT code (48 atoms): 2,001 s on 16 vCPUs (Intel Xeon).", "PBEsol search for the perfect crystal's volume, in the DFT code (4 atoms): 5 s on 8 vCPUs (AMD EPYC).", "PBEsol single points on r²SCAN's structures, in the DFT code (48 atoms): 254 s on 16 vCPUs (Intel Xeon).", "RPBE search for the perfect crystal's volume, in the DFT code (4 atoms): 9 s on 8 vCPUs (AMD EPYC).", "RPBE single points on r²SCAN's structures, in the DFT code (48 atoms): 252 s on 16 vCPUs (AMD EPYC 9755).", "LDA search for the perfect crystal's volume, in the DFT code (4 atoms): 6 s on 8 vCPUs (AMD EPYC).", "LDA single points on r²SCAN's structures, in the DFT code (48 atoms): 208 s on 16 vCPUs (AMD EPYC 9755)."]}